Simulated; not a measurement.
{"formula": "PrCu3Fe4O12", "space_group": "Im-3", "property": "surface energy and band edges", "of": {"face": "(1 1 1)", "terminations": ["3 O, with 4 Fe at 0.45 Å beneath it as cut", "3 O, with PrCu3 at 0.09 Å beneath it as cut"]}, "method": {"name": "r²SCAN+U (U = 2.5 eV on Fe) on a slab", "program": "our DFT code"}, "notes": ["The cut breaks 12.6 Fe–O (2.01 Å), 9.5 Pr–O (2.62 Å) and 3.2 Cu–O (1.86 Å) bonds per nm², for the two new faces together.", "The slab's two sides differ, so its energy and stress are their means, and any pair of numbers is in the order of the terminations.", "With a U, the d or f electrons at a face may have several states, and no other was sought.", "The slab is bare and stoichiometric. A learned potential (PET-OMat) chose its cut.", "The remaining notes are on the crystal's structure and ground state.", "The measured crystal that matches it was made under high pressure, and may be only metastable at normal pressure.", "Pr is calculated as trivalent, with its 4f electrons held in the core, so their moment and levels are left out. Its PAW file is pslibrary's, regenerated with an added f projector that was set by agreement with VASP.", "Pr's filled 4f level can really lie above the anions' bands, and narrow the gap greatly.", "In our tests on oxides, the gap in r²SCAN with a U missed measured ones by 0.5 eV on average, and was about as often too wide as too narrow.", "r²SCAN+U can choose the wrong magnetic order, or give one to a crystal that really has none."], "caution": "Some of these results are doubtful; see the notes after them.", "values": {"mean_surface_energy_J_per_m2": null, "ionisation_energy_eV": null, "electron_affinity_eV": null}, "structure": {"cell": {"a": 7.412}, "sites": [["Pr", "2a", 0, 0, 0], ["Cu", "6b", 0, 0.5, 0.5], ["Fe", "8c", 0.25, 0.25, 0.25], ["O", "24g", 0, 0.1667, 0.312]], "relaxed_in": "r²SCAN+U (U = 2.5 eV on Fe)", "starting_structure": "a measured one from the Crystallography Open Database", "slab": {"atoms": 200, "thickness_A": 21.4, "surface_cell": {"a": 10.48, "b": 10.48, "gamma": 60.0}}}, "ground_state": {"method": "r²SCAN+U", "program": "our DFT code", "energy_above_hull_meV_per_atom": 0, "magnetic_order_without_4f_moments": "antiferromagnetic"}, "notes_on_the_results": {"notes": ["As cut, the slab has an electric field inside, from a polar cut or from charge that passes between its sides, and it wasn't relaxed. Another termination of this face needn't have one. Such a field tilts a slab's levels, and makes its energy depend on its thickness. So its figures are unreliable, and none is given as a value."], "on_the_method": {"known_error": "None applies, since it gives no value."}}, "run_times": {"this_property": ["The learned potential PET-OMat, first guess at the structure, which DFT may not use (40 atoms): 14 s on 4 vCPUs (AMD EPYC).", "The learned potential PET-OMat, screening and relaxations of candidate slabs, 7 runs: from 9 s (at most 96 atoms) to 4.2 min (at most 196 atoms, 1 face) on 16 vCPUs, summing to 16 min.", "Our DFT code, r²SCAN+U single point, 14 runs (spin-polarised): from 58 s (80 atoms, 6 k-points, cell with vacuum) to 21 min (240 atoms, 4 k-points, cell with vacuum) on 16 vCPUs, summing to 2.3 h.", "Our DFT code, r²SCAN+U single point, 4 runs (40 atoms, spin-polarised): from 59 s (30 k-points) to 1.8 min (24 k-points) on 4 vCPUs, summing to 5.2 min.", "Our DFT code, r²SCAN+U single point, 4 runs (30 k-points, spin-polarised, cell with vacuum): from 12 min (160 atoms) to 96 min (240 atoms) on 32 vCPUs, summing to 3.3 h.", "Our DFT code, r²SCAN+U relaxation in a fixed cell, 5 runs (spin-polarised, cell with vacuum): from 3.0 min (80 atoms, 6 k-points, 7 steps) to 26 min (160 atoms, 4 k-points, 25 steps) on 16 vCPUs (AMD EPYC), summing to 59 min.", "Our DFT code, r²SCAN+U relaxation in a fixed cell, 4 runs (12 k-points, spin-polarised, cell with vacuum): from 13 min (160 atoms, 6 steps) to 40 min (240 atoms, 10 steps) on 32 vCPUs, summing to 97 min.", "Our DFT code, r²SCAN+U single point with band energies (120 atoms, 48 k-points, bands at 14 k-points, spin-polarised, cell with vacuum): 17 min on 16 vCPUs (AMD EPYC).", "Our DFT code, r²SCAN+U single point with band energies (40 atoms, 3×3×3 k-mesh, bands at 1 k-point, spin-polarised): 34 s on 4 vCPUs (Intel Xeon).", "Our DFT code, r²SCAN+U single point with band energies, 2 runs (240 atoms, 30 k-points, bands at 14 k-points, spin-polarised, cell with vacuum): 71 to 93 min each on 32 vCPUs (Intel Xeon).", "Our DFT code, HSE06 single point with band energies (40 atoms, 3×3×3 k-mesh, bands at 2 k-points, spin-polarised): 4.2 min on 32 vCPUs (AMD EPYC).", "Our DFT code, HSE06 single point, with its SCF unconverged (80 atoms, 6 k-points, spin-polarised, cell with vacuum): 15 min on 32 vCPUs (AMD EPYC).", "Our DFT code, HSE06 single point (80 atoms, 6 k-points, spin-polarised, cell with vacuum): 2.9 h on 32 vCPUs (AMD EPYC).", "Together these used 409 vCPU-hours.", "These runs were for 5 cuts of its faces together."]}}